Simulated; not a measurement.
{"property": "core-level binding energies and their shifts (XPS)", "surface": "amorphous SiO₂ with 4.1 OH per nm²", "species": "What this step leaves on the surface.", "step": "First ligand exchange, on amorphous SiO₂ with 4.1 OH per nm²: Si₂Cl₆ binds at O–H and loses Cl as HCl", "equation": "O–H* + Si₂Cl₆ → O–Si(SiCl₃)Cl₂* + HCl", "notation": "A star marks what is bound to the surface. SiCl₃ is trichlorosilyl.", "molecules": ["Si₂Cl₆, hexachlorodisilane (HCDS)", "HCl, hydrogen chloride"], "structure_from": "r²SCAN+rVV10 in our DFT code relaxed it, after a search with a learned potential. In that functional the step's energy is -0.67 eV, where a negative one is downhill. That doesn't show that the step occurs, and the product may have lower forms.", "series": ["Core levels after a step on several surfaces: Si₂Cl₆ binds at X–H and loses Cl as HCl, changing the surface", "Core levels after a step on amorphous SiO₂ with 4.1 OH per nm²: a precursor of Si binds at O–H and loses Cl as HCl, changing the rest of the precursor", "Core levels after a step on amorphous SiO₂ with 4.1 OH per nm²: Si₂Cl₆ binds at O–H and loses L as HL, changing which ligand L reacts", "Core levels after a step on amorphous SiO₂ with 4.1 OH per nm²: Si₂Cl₆ loses one Cl after another, the first as it arrives from the gas, changing the number of ligands already lost"], "slab": "The slab was cut from a glass that the learned potential PET-MAD-S 1.6 quenched from the melt, and that r²SCAN+rVV10 relaxed to zero stress. Its lower part is held, and the cut bonds there are capped with H or OH. That potential chose which silanols to condense, and annealed the top, and r²SCAN+rVV10 then chose among several forms. Here its cell has 60 O, 31 Si, 11 H and 5 Cl in all, on 1.45 nm², which makes 0.69 of the added species per nm². This is one patch of 1.5 nm² of one glass, whose sites differ from each other and from other patches'. It has strained small rings, and hollows about 5 Å deep. The clean face is metastable, as a rearranged form of a slab of 101 atoms lies about 1.6 eV lower in r²SCAN+rVV10.", "definition": "A binding energy is the energy that takes one electron out of that atom's core shell, with the other electrons relaxed and the nuclei held, as in the main line of an X-ray photoelectron spectrum (XPS). It counts from the clean face's vacuum level, with the substrate's own lines held where they are on the clean face, as spectra are aligned in practice. A measured spectrum counts from the sample's Fermi level, and so lies several eV lower, so it's the distances between the lines here, the substrate's included, that compare with one. A shift is this line less the other, so that a positive one is a higher binding energy. Its initial-state part is the change in the depth of the shell's Kohn–Sham level without a hole, and its final-state part is the rest, which is negative where the hole is better screened. Satellites, multiplets and vibrations are left out.", "method": "Plane-wave PAW DFT in VASP 6.6.1, in r²SCAN, HSE06 and PBEsol, all on that one structure, with a cutoff of 450 eV, real-space projectors, Gaussian smearing of 0.05 eV, the Γ point, and the Coulomb kernel cut off across the vacuum. The PAW files are O, Si_GW, H and Cl_GW. Each energy is the difference of two self-consistent total energies, with and without the hole (ΔSCF). The hole is spherical and has no spin, and the rest of the core is frozen. The runs have no spin. The electron leaves the slab. Our own classical correction turns the thin slab, with a hole in every cell, into a thick solid with one hole. It treats the hole as a charge in a layered dielectric (after Komsa and Pasquarello, Phys. Rev. Lett. 110, 095505, 2013), whose permittivity is the slab's own answer to a field in r²SCAN. With a hole the bands' fillings are held, with few or no empty bands, so VASP's warnings of too few bands and of their order are expected. The energy is minimised until a step gains under 3 meV, or for at most 16 steps (twice, if those still gain over 30), in PBEsol from the ground state's orbitals, and then in each other functional from the last one's. That aims at the state which grows out of the ground state, though where the hole pulls an empty level down, electrons can drift into it. Charges are Bader's, from critic2, and count the hole's own. They're only a rough guide to a shift, since a hole makes its atom's basin swell, and the border between two atoms of one element moves easily. So a species' gain of Bader electrons overstates what the hole draws from the slab, most of all where its atom is bonded to the surface. A bond here is a distance within about 0.4 Å of the sum of two covalent radii. For H that is 0.3 Å, so a line's fragment may be named without an H that bridges to the surface.", "scale": "The calculation gives only differences, so each functional is made to match one measured line of each element, which no shift depends on: Si 2p3/2 at 107.1 eV in SiH4 gas (our estimate from the 107.3 eV that Ozaki et al., 2016 give for Si 2p, which we take for the doublet's centre); Cl 2p3/2 at 207.39 eV in HCl gas (as given by Beach, 1985); O 1s at 539.9 eV in H2O gas (as given by Ozaki et al., 2016).", "known_errors": "Our lab check was on OH, water and small molecules on oxides, half of them on TiO₂. r²SCAN missed 14 measured shifts between two lines of one element in one sample by 0.30 eV on average, or 11% of their mean size (HSE06 by 0.31 eV and PBEsol by 0.29 eV), and by 1.1 at most, and had the right sign in 14 of the 14 of 0.2 eV or more. It missed 4 distances between lines of unlike elements by 0.34 eV on average, or 0.16% (HSE06 by 0.26 eV and PBEsol by 0.53 eV), and by 0.5 at most. That met our own marks. It had no case like this one, with such a species on this sort of substrate, so these values' errors may be larger. On the molecules by which we chose the PAW files, r²SCAN's shifts differed on average from those of all-electron PySCF, whose whole core relaxes, by 0.18 eV for Si (7%; 6 molecules; 0.11 eV in the final-state part alone), 0.09 eV for Cl (3%; 7 molecules; 0.03 eV in the final-state part alone) and 0.03 eV for O (2%; 8 molecules; 0.05 eV in the final-state part alone). In tests on a few insulators and semiconductors, a line moved by 0.03 eV on average and 0.16 at most with the holes twice as far apart, at the same coverage (21 holes, in PBEsol); by 0.03 eV on average and 0.10 at most with a thicker slab (9 holes, in PBEsol); by 0.01 eV on average and 0.08 at most with a finer k-mesh (15 holes, in PBEsol); by 0.03 eV on average and 0.13 at most with a cutoff of 600 eV and exact projectors (9 holes, in r²SCAN). Between our thin slabs of one compound, the distance of the substrate's own lines from each other varies by up to about 0.4 eV (0.7 in SrTiO₃). No shift of a surface species from a free molecule was checked against measurements, and such a one also has the error of the face's vacuum level. The lines are for this coverage, and include the field of the species in the other cells. In three PBEsol tests outside metals, a quarter of the coverage moved a line by 0.14 to 0.37 eV, or 14 to 27% of the species' change to the vacuum level. A line also depends on its structure: bonds 0.02 Å shorter moved one molecule's Hf 4f by 0.22 eV.", "substrate": {"about": "Its own lines are of a hole on one atom near the clean slab's middle, which is only 5 Å under its outermost atoms, moved by their initial-state shifts to the mean of that element's atoms there.", "binding_energy_eV": {"Si 2p3/2": {"r²SCAN": 108.86, "HSE06": 108.91, "PBEsol": 108.59}, "O 1s": {"r²SCAN": 538.2, "HSE06": 538.17, "PBEsol": 538.16}}, "standard_deviation_of_those_atoms'_levels_in_r²SCAN_eV": {"Si": 0.18, "O": 0.16}, "electronic_permittivity_in_the_slab's_middle_in_r²SCAN": 2.3, "change_of_the_vacuum_level_from_the_clean_face's_in_r²SCAN_eV": 0.16}, "lines": [{"line": "Si 2p3/2", "atom": "Si1", "which_is": "Si in Cl5Si2, bonded to 2 Cl and Si, and to O of the surface", "atoms_like_it_with_itself": 1, "bond_lengths_ang": {"Cl": [2.03, 2.04], "Si": [2.33], "surface O": [1.61]}, "height_over_the_clean_face's_outermost_heavy_atom_ang": 1.1, "binding_energy_eV": {"r²SCAN": 108.57, "HSE06": 108.68, "PBEsol": 108.39}, "shifts": [{"from": "the substrate's own line", "eV": {"r²SCAN": -0.29, "HSE06": -0.23, "PBEsol": -0.2}, "initial-state_part_in_r²SCAN_eV": 0.28, "final-state_part_in_r²SCAN_eV": -0.57}, {"from": "free Si2Cl6's Si bonded to 3 Cl and Si", "eV": {"r²SCAN": -0.61, "HSE06": -0.62, "PBEsol": -0.66}, "initial-state_part_in_r²SCAN_eV": -0.19, "final-state_part_in_r²SCAN_eV": -0.42}], "in_r²SCAN": {"bader_charge_without_and_with_the_hole_e": [2.4, 1.7], "species'_gain_of_bader_electrons_with_the_hole": 0.21, "correction_for_the_hole's_images_already_included_eV": 2.48}}, {"line": "Cl 2p3/2", "atom": "Cl2", "which_is": "Cl in Cl5Si2, bonded to Si", "atoms_like_it_with_itself": 5, "bond_lengths_ang": {"Si": [2.03]}, "height_over_the_clean_face's_outermost_heavy_atom_ang": 0.6, "binding_energy_eV": {"r²SCAN": 205.85, "HSE06": 205.84, "PBEsol": 205.77}, "shifts": [{"from": "free Si2Cl6's Cl bonded to Si", "eV": {"r²SCAN": -0.61, "HSE06": -0.62, "PBEsol": -0.65}, "initial-state_part_in_r²SCAN_eV": 0.01, "final-state_part_in_r²SCAN_eV": -0.62}], "in_r²SCAN": {"bader_charge_without_and_with_the_hole_e": [-0.71, 0.03], "species'_gain_of_bader_electrons_with_the_hole": 0.06, "range_of_the_like_atoms'_initial-state_shifts_from_this_one_eV": [-0.09, 0.27], "correction_for_the_hole's_images_already_included_eV": 2.45}}, {"line": "Si 2p3/2", "atom": "Si3", "which_is": "Si in Cl5Si2, bonded to 3 Cl and Si", "atoms_like_it_with_itself": 1, "bond_lengths_ang": {"Cl": [2.03, 2.03, 2.07], "Si": [2.33]}, "height_over_the_clean_face's_outermost_heavy_atom_ang": 1.0, "binding_energy_eV": {"r²SCAN": 108.66, "HSE06": 108.78, "PBEsol": 108.49}, "shifts": [{"from": "the substrate's own line", "eV": {"r²SCAN": -0.2, "HSE06": -0.13, "PBEsol": -0.1}, "initial-state_part_in_r²SCAN_eV": 0.51, "final-state_part_in_r²SCAN_eV": -0.71}, {"from": "free Si2Cl6's Si bonded to 3 Cl and Si", "eV": {"r²SCAN": -0.52, "HSE06": -0.52, "PBEsol": -0.56}, "initial-state_part_in_r²SCAN_eV": 0.04, "final-state_part_in_r²SCAN_eV": -0.56}], "in_r²SCAN": {"bader_charge_without_and_with_the_hole_e": [2.07, 1.36], "species'_gain_of_bader_electrons_with_the_hole": 0.08, "correction_for_the_hole's_images_already_included_eV": 2.48}}, {"line": "O 1s", "atom": "O4", "which_is": "surface O bonded to Si, and to Si of the species", "atoms_like_it_with_itself": 1, "bond_lengths_ang": {"Si": [1.62], "species Si": [1.61]}, "height_over_the_clean_face's_outermost_heavy_atom_ang": -0.4, "binding_energy_eV": {"r²SCAN": 538.29, "HSE06": 538.26, "PBEsol": 538.25}, "shifts": [{"from": "the substrate's own line", "eV": {"r²SCAN": 0.09, "HSE06": 0.09, "PBEsol": 0.09}, "initial-state_part_in_r²SCAN_eV": 0.25, "final-state_part_in_r²SCAN_eV": -0.16}], "in_r²SCAN": {"bader_charge_without_and_with_the_hole_e": [-1.62, -0.91], "correction_for_the_hole's_images_already_included_eV": 2.37}}], "agreement_of_the_functionals": {"shifts_whose_sign_they_agree_on": 4, "shifts_whose_sign_they_disagree_on": 0, "other_shifts_within_0.1_eV_of_zero_in_one_or_more": 2, "their_mean_span": "0.05 eV, or 14% of the shifts' mean size"}, "clean_face's_top_atoms'_binding_energies_in_r²SCAN_eV": ["O bonded to H and Si, 0.0 Å deep: 537.80", "O bonded to H and Si, 0.4 Å deep: 538.92", "Si bonded to 4 O, 1.7 Å deep: 108.88", "O bonded to 2 Si, 2.8 Å deep: 538.15"], "structure": {"about": "In Å, with z along the outward normal. The atoms with lines are numbered, and the rest of the species and the slab's nearest atoms follow.", "cell_ang": [[12.048, 0.0, 0.0], [-0.184, 12.041, 0.0], [0.0, 0.0, 23.0]], "atoms": ["Si1 0.00 0.00 0.00", "Cl2 3.53 -0.58 -0.44", "Si3 2.16 0.86 -0.02", "O4 -0.37 -0.46 -1.49", "Cl 2.24 2.25 -1.54", "Cl 2.60 1.78 1.73", "Cl -0.10 -1.58 1.27", "Cl -1.27 1.47 0.62", "Si -1.34 -0.57 -2.79", "H 0.26 3.55 -1.24", "O -1.09 -2.07 -3.39", "O -0.90 0.58 -3.83", "O -2.86 -0.27 -2.39", "H -2.34 3.66 -1.33", "O 5.19 -2.63 -2.31", "O 2.12 3.34 -4.60", "O -0.51 4.10 -1.39", "H -4.10 2.45 -1.15", "O -4.39 1.52 -1.05"]}, "run_times": ["the ground state of a slab in VASP, in PBEsol and then r²SCAN and then HSE06, with its answer to a field (107 atoms): 1,222 s on 16 vCPUs (AMD EPYC).", "a core hole of a slab in VASP, in PBEsol and then r²SCAN and then HSE06, 4 runs (107 atoms): 389 to 762 s each on 16 vCPUs (AMD EPYC)."]}